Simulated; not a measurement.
{"formula": "Cu2ZnSnTe2Se2", "space_group": "C2", "property": "effective masses", "method": {"name": "HSE06 with spin–orbit coupling and without phonons, as the bare bands' conductivity masses, averaged over each edge's carriers at 300 K", "program": "dft"}, "notes": ["Coordinates of k are in the reciprocal axes of the conventional cell.", "The remaining notes are on the crystal's structure and ground state.", "r²SCAN+rVV10 puts Cu's and Ag's filled d levels too high, so such a compound's gap is typically 0.6 to 1.1 eV too narrow, and can close."], "caution": "Some of these results are doubtful; see the notes after them.", "structure": {"cell": {"a": 13.128, "b": 5.882, "c": 5.869, "beta": 116.36}, "sites": [["Cu", "4c", 0.25, 0, 0.2766], ["Zn", "2a", 0, 0.5186, 0], ["Sn", "2b", 0, 0.9775, 0.5], ["Te", "4c", 0.1383, 0.2591, 0.8968], ["Se", "4c", 0.1333, 0.7389, 0.3715]], "relaxed_in": "r²SCAN+rVV10", "starting_structure": "a calculated one from the Open Quantum Materials Database"}, "values": {"electron_mass_mₑ": 0.12, "electron_mass_in_the_lightest_direction_mₑ": 0.11, "electron_mass_in_the_heaviest_direction_mₑ": 0.14, "electron_density_of_states_mass_mₑ": 0.1, "effective_density_of_conduction_states_at_300_K_per_cm3": 8.5e+17, "hole_mass_mₑ": 0.49, "hole_mass_in_the_lightest_direction_mₑ": 0.33, "hole_mass_in_the_heaviest_direction_mₑ": 0.82, "hole_density_of_states_mass_mₑ": 0.48, "effective_density_of_valence_states_at_300_K_per_cm3": 8.4e+18}, "ground_state": {"method": "r²SCAN+rVV10", "program": "dft", "energy_above_hull_meV_per_atom": 36, "magnetic_order": "none"}, "notes_on_the_results": {"notes": ["Electrons at 300 K, from the DFT code's levels in HSE06, with spin–orbit coupling. The sums are on a k-mesh of 64,000 points, which is filled where there are carriers. HSE06's levels were found at 639 distinct points, and give a gap of 0.46 eV. Of the electrons, 79% lie in one valley at Γ and 21% in two valleys at the zone-boundary point k = (0.5, 0.5, −0.5), 0.09 eV further from the gap.", "Over all their valleys, the conductivity mass is 0.11 mₑ along b, 0.12 at 27° from a and 0.14 at 27° from the normal to the ab plane, with a harmonic mean of 0.12. The density-of-states mass is 0.10 mₑ, and so the complexity factor is 0.8, which is that mass over the conductivity mass's harmonic mean in all three directions, both unrounded, to the power 3/2. Among the calculated states within 0.1 eV of the edge and the valleys within 0.2 eV, the next band lies at least 1.49 eV higher at the same wavevector.", "HSE06 can misplace one valley against another by 0.1 eV. The assured values, the least that are left with any one moved that far, though none beyond 0.2 eV is moved towards the edge, are 0.090 mₑ for the density-of-states mass and 0.8 for the complexity factor. With such a move either way, of the farther valleys too, or with none, the conductivity mass is estimated at 0.096 to 0.22 mₑ in whichever direction is then lightest, and 0.13 to 0.28 in the heaviest.", "By our limits, HSE06 was made self-consistent on a thinned k-mesh here. In our tests such a mesh left light masses up to 7% off where the direct gap was under 0.8 eV.", "The least direct gap is only 0.46 eV. Light masses often go nearly as that gap, and then share HSE06's error in it. Their mean at 300 K can be well above the mass at the edge itself.", "Holes at 300 K, from the DFT code's levels in HSE06, with spin–orbit coupling. The sums are on a k-mesh of 12,672 points, which is filled where there are carriers. HSE06's levels were found at 273 distinct points, and give a gap of 0.47 eV. The holes lie in one valley at Γ.", "Over all their valleys, the conductivity mass is 0.33 mₑ at 15° from a, 0.54 along b and 0.82 at 15° from the normal to the ab plane, with a harmonic mean of 0.49. The density-of-states mass is 0.48 mₑ, and so the complexity factor is 1.0, which is that mass over the conductivity mass's harmonic mean in all three directions, both unrounded, to the power 3/2. Among the calculated states within 0.1 eV of the edge, the next band lies at least 0.05 eV lower at the same wavevector.", "The least direct gap is only 0.47 eV. Light masses often go nearly as that gap, and then share HSE06's error in it. Their mean at 300 K can be well above the mass at the edge itself."], "on_the_method": {"known_error": "We have no test on so narrow a gap, and in our tests on 15 crystals without moments and with gaps over 1 eV, HSE06's electron masses were typically 10% from the measured ones, while holes' are less sure."}}, "run_times": {"this_property": ["HSE06 single point with band energies, 2 runs (8 atoms, 75 k-points): 27 s (bands at 1 k-point) and 34 s (bands at 5 k-points) on 16 vCPUs (AMD EPYC).", "HSE06 single point (8 atoms, 75 k-points): 88 s on 16 vCPUs (AMD EPYC).", "r²SCAN single point with band energies, 2 runs (8 atoms, 32 k-points, bands at 87 k-points): 27 to 36 s each on 4 vCPUs (AMD EPYC).", "r²SCAN+SOC single point with band energies, 4 runs (8 atoms, 32 k-points): from 36 s (bands at 43 k-points) to 45 s (bands at 44 k-points) on 16 vCPUs (AMD EPYC), summing to 2.8 min.", "HSE06+SOC single point with band energies, 98 runs (8 atoms, 32 k-points): from 2.1 min (bands at 1 k-point) to 11 min (bands at 11 k-points) on 16 vCPUs, summing to 8.1 h.", "Together these used 131 vCPU-hours."]}}